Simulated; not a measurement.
{"formula": "PuI2Br6", "space_group": "C2/c", "property": "electric field gradients and quadrupole couplings", "method": {"name": "r²SCAN+rVV10", "program": "dft", "known_error": "In our tests on 74 crystals, none a known magnet or with a U, 83 quadrupole couplings lay typically 10% from the measured ones, but small ones can be far off, and in four salts with nearly degenerate d orbitals Fe's Mössbauer splittings were mostly 1.6 to 3 times too large."}, "notes": ["The gradients are for atoms at rest. Vzz is the tensor's principal value of largest size. A coupling is the size of eQVzz/h, for the isotope's tabulated quadrupole moment Q (Stone, IAEA, INDC(NDS)-0833, 2021). A site's number counts its element's sites in the structure's order.", "Spin–orbit coupling is left out, which can move the gradients at and beside Pu and I. In our tests it moved some heavy elements' by next to nothing, and Bi's in Bi₂Se₃ by over half.", "The gradients are those of the magnetic state, whose order, uneven filling of the orbitals or slight distortion can give a site a gradient or an asymmetry that the structure's symmetry forbids. Where it makes a site's atoms differ, the largest is given. An NQR line leaves out the hyperfine field of that order, which would split it.", "The remaining notes are on the crystal's structure and ground state.", "A partly filled 5f shell has several states in r²SCAN, and a calculation can end in one that is up to 0.1 eV per atom above the lowest, with another gap and another ranking of the magnetic orders.", "r²SCAN puts the filled 5f levels of plutonium too high and the empty ones too low, so the real gap may be much wider than r²SCAN's, as it was by 1.5 to 2 eV in our tests of three dioxides.", "r²SCAN+rVV10 can choose the wrong magnetic order, or give one to a crystal that really has none."], "caution": "The crystal's structure or ground state is in some doubt; see the notes after the results.", "values": {"sites": {"Pu": {"Vzz_1e21_V_per_m2": null}, "I": {"Vzz_1e21_V_per_m2": 176, "asymmetry": 0.0, "isotope": "127I", "quadrupole_coupling_size_MHz": 2927, "highest_NQR_line_MHz": 878}, "Br1": {"Vzz_1e21_V_per_m2": -12.4, "asymmetry": 0.47, "Vzz_axis": "at 87° to its shortest bond (to Pu)", "isotope": "79Br", "quadrupole_coupling_size_MHz": 92.6, "highest_NQR_line_MHz": 48.0}, "Br2": {"Vzz_1e21_V_per_m2": 8.77, "asymmetry": 0.75, "Vzz_axis": "at 23° to its shortest bond (to Pu)", "isotope": "79Br", "quadrupole_coupling_size_MHz": 65.4, "highest_NQR_line_MHz": 35.6}, "Br3": {"Vzz_1e21_V_per_m2": -47.9, "asymmetry": 0.18, "Vzz_axis": "at 89° to its shortest bond (to I)", "isotope": "79Br", "quadrupole_coupling_size_MHz": 358, "highest_NQR_line_MHz": 180}}}, "structure": {"cell": {"a": 13.929, "b": 12.872, "c": 7.756, "beta": 99.18}, "sites": [["Pu", "4e", 0, 0.082, 0.25], ["I", "8f", 0.1368, 0.4993, 0.1632], ["Br", "8f", 0.1056, 0.0731, 0.9656], ["Br", "8f", 0.1219, 0.2225, 0.4075], ["Br", "8f", 0.134, 0.353, 0.9096]], "relaxed_in": "r²SCAN+rVV10", "starting_structure": "a calculated one from the Alexandria database"}, "ground_state": {"method": "r²SCAN+rVV10", "program": "dft", "energy_above_hull_meV_per_atom": 53, "magnetic_order": "ferromagnetic", "kind_of_order_is_decided_in_this_method": false}, "notes_on_the_results": {"notes": ["In 10²¹ V/m², Vzz comes out as −21.8 (asymmetry 0.57) at Pu. That isn't given as a value, since the f shell may be partly filled, and this calculation can't be relied on for which of its orbitals are filled.", "By Löwdin's projections, Br1's p orbital along the axis of Vzz holds 1.81 electrons, and the two across it 1.70 each on average; Br2's p orbital along the axis of Vzz holds 1.67 electrons, and the two across it 1.77 each on average; Br3's p orbital along the axis of Vzz holds 1.98 electrons, and the two across it 1.56 each on average. These counts move charge from anions to cations, so they compare only between sites with like neighbours, and to about 0.03 electron. In our tests such counts followed large changes of a gradient, but not always those of about 10%.", "The remaining notes are on the crystal's structure and ground state.", "The ground state's moments on plutonium are the spins alone, without the orbital moments that spin–orbit coupling brings. The real moments on plutonium, and their order, may be quite different, or they may vanish.", "The magnetic order is undecided, since the lowest states are too close to rank with confidence."]}, "run_times": {"this_property": ["r²SCAN+rVV10 single point with electric field gradients, 2 runs (18 atoms, spin-polarised): 3.2 min (144 k-points) and 6.8 min (300 k-points) on 16 vCPUs (Intel Xeon).", "r²SCAN+rVV10 single point (18 atoms, 160 k-points, spin-polarised): 6.0 min on 16 vCPUs (Intel Xeon).", "Together these used 4.3 vCPU-hours."]}}